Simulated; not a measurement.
{"formula": "Bi2FeIrO8", "space_group": "Cmmm", "property": "phonon spectrum", "method": {"name": "harmonic phonons by finite displacements in r²SCAN+U", "program": "Our DFT code for the forces and phonopy 4.13 for the dynamical matrices, with our own scripts for the force constants, their interpolation and the sums", "known_error": "In our tests of r²SCAN, 11 of 136 crystals with a measured structure had an imaginary mode, and in 7 crystals whose lowest mode was at 20i to 73i cm⁻¹, VASP's lay within 9 cm⁻¹ of it. Those tests had phonopy's usual interpolation, and not this one, which hasn't been tested against measurement. It's least sure for the softest sound waves, which it can make too stiff or too soft, above all in layers, chains or molecules."}, "notes": ["The force constants are from frozen waves at 8 distinct wavevectors, on a superlattice that is at least 9 Å across.", "Its magnetic state has less symmetry than its space group, as has any distortion that comes with it, which can split modes, and where it makes two kinds of one named point, the softer is listed.", "The electrons are smeared by 0.15 eV, which weakens any anomaly that comes from the Fermi surface.", "The zone's boundary is listed only where a wave doubles the cell.", "The forces are those of its calculated ferrimagnetic order at 0 K.", "r²SCAN can invent an imaginary mode in a magnetic metal: in our test it gave a stable ferromagnet (hcp Co) a large one, in two programs.", "The k-points can move a metal's low modes far: in our tests a denser mesh raised one by half in one metal, and made a large imaginary one real in another.", "A negative frequency is an imaginary one.", "Wavevectors q are in the reciprocal axes of the conventional cell.", "The vibrations are calculated without spin–orbit coupling, which can shift them with such heavy atoms.", "The remaining notes are on the crystal's structure and ground state.", "r²SCAN+U can choose the wrong magnetic order, or give one to a crystal that really has none."], "caution": "Some of these results are doubtful; see the notes after them.", "values": {"has_imaginary_modes": true, "most_imaginary_frequency_cm-1": -142, "most_imaginary_at": "q = (1/2, 1/2, 0)", "highest_frequency_cm-1": 640, "optical_frequencies_at_gamma_cm-1": [41, 84, 97, 103, 134, 166, 185, 200, 202, 208, 222, 226, 226, 227, 244, 295, 299, 315, 345, 392, 418, 421, 437, 453, 454, 465, 468, 488, 544, 558, 570, 590, 609], "frequencies_at_zone_boundary_cm-1": {"q = (1/2, 1/2, 0)": [-142, 62, 81, 86, 92, 94, 96, 126, 135, 139, 149, 159, 188, 217, 219, 238, 241, 264, 268, 285, 303, 388, 391, 400, 402, 406, 419, 448, 488, 505, 510, 538, 544, 550, 576, 632], "q = (1, 0, 0)": [26, 57, 58, 70, 88, 105, 124, 154, 155, 161, 181, 185, 186, 203, 217, 220, 245, 247, 279, 325, 339, 343, 346, 414, 437, 439, 457, 470, 475, 481, 495, 496, 549, 561, 565, 640], "q = (0, 0, 1/2)": [57, 59, 63, 67, 125, 128, 128, 155, 167, 171, 172, 180, 187, 187, 209, 219, 245, 264, 276, 288, 303, 334, 388, 415, 424, 431, 442, 451, 468, 468, 508, 557, 558, 567, 595, 609], "q = (1/2, 1/2, 1/2)": [62, 88, 94, 95, 103, 105, 118, 135, 142, 164, 164, 176, 180, 211, 211, 224, 245, 256, 268, 274, 287, 322, 375, 384, 392, 418, 462, 469, 478, 489, 512, 528, 533, 565, 585, 637], "q = (1, 0, 1/2)": [67, 74, 74, 75, 116, 139, 144, 154, 158, 161, 163, 164, 171, 191, 222, 231, 241, 252, 298, 303, 348, 357, 404, 404, 405, 424, 433, 434, 464, 493, 499, 512, 528, 558, 606, 635]}, "dispersion_cm-1": {"(ζ, 0, 0)": {"ζ = 0": [0, 0, 0, 41, 84, 97, 103, 134, 166, 185, 200, 202, 208, 222, 226, 226, 227, 244, 295, 299, 315, 345, 392, 418, 421, 437, 453, 454, 465, 467, 488, 544, 558, 570, 590, 609], "ζ = 1/2*": [39, 63, 67, 96, 103, 109, 111, 133, 136, 137, 165, 180, 190, 209, 226, 230, 232, 267, 295, 303, 334, 346, 390, 393, 404, 406, 456, 458, 459, 460, 502, 510, 546, 570, 603, 634], "ζ = 1": [26, 57, 58, 70, 88, 105, 124, 154, 155, 161, 181, 185, 186, 203, 217, 220, 245, 247, 279, 325, 339, 343, 346, 414, 437, 439, 457, 470, 475, 481, 495, 496, 549, 561, 565, 640]}, "(0, ζ, 0)": {"ζ = 0": [0, 0, 0, 41, 84, 97, 103, 134, 166, 185, 200, 202, 208, 222, 226, 226, 227, 244, 295, 299, 315, 345, 392, 418, 421, 437, 453, 454, 465, 467, 488, 544, 558, 570, 590, 609], "ζ = 1/2*": [20, 38, 52, 64, 94, 109, 112, 126, 151, 173, 189, 195, 204, 206, 207, 230, 239, 245, 250, 270, 321, 365, 380, 415, 425, 426, 447, 451, 470, 494, 504, 547, 555, 561, 571, 604], "ζ = 1": [26, 57, 58, 70, 88, 105, 124, 154, 155, 161, 181, 185, 186, 203, 217, 220, 245, 247, 279, 325, 339, 343, 346, 414, 437, 439, 457, 470, 475, 481, 495, 496, 549, 561, 565, 640]}, "(0, 0, ζ)": {"ζ = 0": [0, 0, 0, 41, 84, 97, 103, 134, 166, 185, 200, 202, 208, 222, 226, 226, 227, 244, 295, 299, 315, 345, 392, 418, 421, 437, 453, 454, 465, 467, 488, 544, 558, 570, 590, 609], "ζ = 1/4*": [32, 40, 55, 74, 85, 103, 116, 152, 161, 186, 192, 192, 197, 201, 209, 224, 244, 269, 273, 289, 311, 339, 391, 416, 431, 435, 444, 445, 464, 468, 502, 551, 557, 568, 593, 609], "ζ = 1/2": [57, 59, 63, 67, 125, 128, 128, 155, 167, 171, 172, 180, 187, 187, 209, 219, 245, 264, 276, 288, 303, 334, 388, 415, 424, 431, 442, 451, 468, 468, 508, 557, 558, 567, 595, 609]}}, "density_of_states": {"bin_width_cm-1": 40, "percent_of_modes": [1, 8, 8, 9, 11, 8, 7, 6, 3, 5, 7, 7, 7, 5, 5, 3, 0], "percent_imaginary": 0.5}, "mean_frequency_cm-1": null, "zero_point_energy_meV_per_atom": null, "vibrational_entropy_J_per_K_mol_atoms": null, "isochoric_heat_capacity_J_per_K_mol_atoms": null}, "structure": {"cell": {"a": 6.749, "b": 6.798, "c": 6.649}, "sites": [["Bi", "4k", 0, 0, 0.2471], ["Fe", "2b", 0.5, 0, 0], ["Ir", "2c", 0.5, 0, 0.5], ["O", "4g", 0.2073, 0, 0], ["O", "4h", 0.217, 0, 0.5], ["O", "8n", 0, 0.3224, 0.2558]], "relaxed_in": "r²SCAN+U (U = 2.5 eV on Fe)", "starting_structure": "a calculated one from the Alexandria database"}, "ground_state": {"method": "r²SCAN+U", "program": "our DFT code", "energy_above_hull_meV_per_atom": 99, "magnetic_order": "ferrimagnetic", "kind_of_order_is_decided_in_this_method": false}, "notes_on_the_results": {"notes": ["For the interpolation, each force constant is shared among its pair's periodic images, with weights that fall as the seventh power of their distance, and the shares are then adjusted to meet Born and Huang's conditions of rotational invariance and zero stress. That leaves the modes at the superlattice's own wavevectors as they were calculated.", "The imaginary modes weren't calculated again with more k-points, although too few can make one where the bands are steep.", "There are imaginary modes at 2 of the 8 wavevectors that were calculated. The lowest calculated mode is 142i cm⁻¹ at q = (1/2, 1/2, 0). It has 97% of its kinetic energy on O. O moves furthest. So the crystal, as calculated, would distort at 0 K, unless zero-point motion prevents it. Heat can make such a structure stable, which harmonic phonons can't show.", "The sums over the modes don't count as values, since they need every mode to be real. With every imaginary mode, which is 0.5% of all, taken as a real one of the same size, the sums over the zone give a mean frequency of 300 cm⁻¹, a zero-point energy of 55.7 meV per atom, and at 298 K an entropy of 23.5 and a heat capacity of 20.4 J/(K·mol of atoms).", "It's calculated as a metal, without LO–TO splitting, so if the real crystal has a gap, the top of each band of modes may be too low.", "The dispersion's lines are in the reciprocal axes of the conventional cell, and run from Γ up to the wave that doubles the primitive cell. A point with * is interpolated, which is least sure for the lowest branches, and can make a real mode imaginary, or an imaginary one real. On a superlattice under 10 Å across, a low mode with * can be off by half or more, as one was in our test of HfVGe. The moments make some equivalent directions unlike. Each line is only one of those, and its indices don't say which.", "The remaining notes are on the crystal's structure and ground state.", "The crystal's relaxation began in space group P2/m with 12 atoms in the primitive cell, and ended within 0.03 Å of the higher symmetry of space group Cmmm.", "The magnetic order is undecided, since the lowest states are too close to rank with confidence.", "The crystal comes out as a metal with its U, which suits insulators: a U favours moments, and an order of charges or orbitals that would open a gap can be missed.", "The ground state leaves out spin–orbit coupling, which is strong on Ir, and can change or remove the moments, and with them the order and any gap.", "A further run with spin–orbit coupling ended with markedly other moments than the ground state's, which may or may not be the coupling's doing."]}, "run_times": {"this_property": ["Our DFT code, r²SCAN+U single point, 104 runs (spin-polarised): from 21 s (12 atoms, 480 k-points) to 2.7 min (24 atoms, 240 k-points) on 16 vCPUs (AMD EPYC), summing to 2.5 h.", "phonopy, phonon spectrum and thermal properties from given force constants (12 atoms): 2 s on 4 vCPUs (AMD EPYC).", "phonopy, phonon spectrum and thermal properties from given force constants (12 atoms): 2 s on 1 vCPU (Intel Xeon).", "phonopy, phonon density of states from given force constants (12 atoms): 1 s on 1 vCPU (Intel Xeon).", "phonopy, phonon dispersion from given force constants (12 atoms): 1 s on 1 vCPU (Intel Xeon).", "Together these used 40 vCPU-hours."]}}